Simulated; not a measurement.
{"formula": "Li3Ag3ZnF8", "space_group": "R-3m", "property": "Bader charges", "method": {"name": "r²SCAN, with Bader's analysis of the density", "program": "our DFT code", "known_error": "In our tests on over 100 crystals, our DFT code's and VASP's mean charges of an element differed by 0.01 e in the median, and by about 0.3 e at most, in perchlorates, where our DFT code's match a calculation with all the electrons."}, "notes": ["A Bader charge is not an oxidation state: in a salt it's usually smaller, and in an alloy it also counts how the atoms share the space.", "Our own script averages the atoms' charges, and gives any maximum of the density on a bond between two like atoms of a non-metal or metalloid to those atoms.", "The remaining notes are on the crystal's structure and ground state.", "r²SCAN puts Cu's and Ag's filled d levels too high, so such a compound's gap is typically 1 to 2 eV too narrow, and can close."], "values": {"mean_charges_e": {"Li": 0.92, "Ag": 0.74, "Zn": 1.48, "F": -0.81}, "mean_basin_volumes_Å3": {"Li": 2.9, "Ag": 17.5, "Zn": 8.1, "F": 13.2}}, "structure": {"cell": {"a": 5.929, "c": 17.345}, "sites": [["Li", "9d", 0.5, 0, 0.5], ["Ag", "9e", 0.5, 0, 0], ["Zn", "3b", 0, 0, 0.5], ["F", "6c", 0, 0, 0.2276], ["F", "18h", 0.1642, 0.8358, 0.5638]], "relaxed_in": "r²SCAN", "starting_structure": "a calculated one from the Alexandria database"}, "ground_state": {"method": "r²SCAN", "program": "our DFT code", "energy_above_hull_meV_per_atom": 33, "magnetic_order": "none"}, "notes_on_the_results": {"notes": ["The remaining notes are on the crystal's structure and ground state.", "The crystal's relaxation began in space group C2/m with 15 atoms in the primitive cell, and ended within 0.03 Å of the higher symmetry of space group R-3m."]}, "run_times": {"this_property": ["Our DFT code, r²SCAN single point with Bader charges (15 atoms, 231 k-points): 7 s on 16 vCPUs (Intel Xeon)."]}}